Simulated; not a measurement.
{"material": "amorphous Zr₅₂Y₄₈ oxide", "family": "amorphous high-κ oxides", "design": {"base": "Y", "second": "Zr", "second_percent": 52, "third": null, "third_percent": 0, "fourth": null, "fourth_percent": 0, "nitrogen": 0}, "nominal_atomic_percent": {"O": 63.77, "Y": 17.39, "Zr": 18.84}, "method": "One cell of this glass, which learned potentials quenched from the melt and DFT then relaxed. One cell's values scatter about the glass's. Springs kept the hot anions from pairing. So fast a quench leaves more disorder than a real glass has, and the composition may really crystallise or unmix. VASP then calculated the cells in r²SCAN+rVV10 at one k-point, without spin. A cell counts as relaxed if no force is over 0.15 eV/Å. A learned potential proposes how the ions follow a strain or a field, and directions in which it slides are pinned. That can leave one cell's modulus a fifth too high. The moduli are Voigt's averages, an upper bound. Neighbours are counted within 1.32 times the cation's usual distance to its three nearest anions, and their means are over the cations. The mean bond length averages each kind of bond's median. The formation energy is from the elements' crystals and molecules, whose runs had their own cutoff and k-meshes, with no correction. The electrons' responses are plain r²SCAN's. The spectrum is of independent electrons on a finer mesh, with the empty bands raised by HSE06's shift. Tauc's line is fitted where α is 30,000 to 200,000 per cm, and no gap is given where it ends well below the cells' lowest transitions. The index is at 633 nm, from ε∞ in a finite field, with that spectrum's dispersion.", "check_against_measurements": {"summary": "Against measurements on dense films and bulk glasses of oxides and oxynitrides, this method's mean error, and its root-mean-square error in a change, were: density 1% low and 5% (45 cases); Young's modulus 18% low and 21% (29 cases); index 1% high and 3% (34 cases); dielectric constant κ 3% low and 37% (76 cases); Tauc gap 13% low and 23% (31 cases, and 1 with no value). Over amorphous materials of all sorts, they were 1% high and 2% for 50 bond lengths, and 1% high and 13% for 53 coordination numbers. No formation energy or thermal conductivity was compared.", "properties": {"density": {"bar": "met", "least_change_taken_as_resolved": "12%"}, "Young's modulus": {"bar": "missed, with an error in a change of 21% (23% among films), against a bar of 11% and 64% for predicting no change", "least_change_taken_as_resolved": "26%"}, "refractive index": {"bar": "missed, with an error in a change of 4.1% among films, against a bar of 3.5% and 19% for predicting no change", "least_change_taken_as_resolved": "7%"}, "dielectric constant κ": {"bar": "missed, with an error in a change of 37% (45% among films), against a bar of 15% and 90% for predicting no change", "least_change_taken_as_resolved": "57%"}, "Tauc gap": {"bar": "missed, with an error in a change of 23%, against a bar of 9% and 39% for predicting no change", "least_change_taken_as_resolved": "26%"}, "mean bond length": {"bar": "missed, with an error in a change of 2.7% among films, against a bar of 2% and 22% for predicting no change", "least_change_taken_as_resolved": "4%"}, "mean coordination number": {"bar": "missed, with an error in a change of 13% (15% among films), against a bar of 10% and 69% for predicting no change", "least_change_taken_as_resolved": "17%"}}}, "known_limit": "In the comparison with measurements, five of nine films with much La or Zr had a calculated κ of 1.6 to 1.8 times the measured one, though two of LaLuO₃ had a third too little. So a rise in κ that comes from adding either may not be real.", "atoms_in_the_cell": {"O": 65, "Y": 18, "Zr": 19}, "density_g_per_cm3": 5.253, "youngs_modulus_gpa": 133.41, "mean_coordination": 6.27, "mean_bond_length_angstrom": 2.209, "formation_energy_ev_per_atom": -3.746, "static_dielectric_constant": 20.088, "refractive_index": 2.078, "tauc_gap_ev": 5.193, "bulk_modulus_gpa": 121.219, "shear_modulus_gpa": 50.666, "electronic_dielectric_constant": 4.18, "hse06_gap_between_levels_at_gamma_ev": 4.927, "failures": [], "structure_from_the_learned_potential": {"cubic_cell_side_angstrom": 11.158, "positions_angstrom": {"O": [[8.235, 0.087, 3.71], [5.738, 9.807, 2.755], [2.601, 4.195, 3.955], [3.657, 10.806, 0.777], [6.167, 1.159, 6.496], [0.529, 0.46, 8.564], [1.206, 0.255, 0.251], [3.172, 1.799, 7.12], [11.14, 2.741, 10.427], [9.949, 2.892, 3.896], [6.278, 10.375, 8.234], [5.506, 4.746, 8.671], [5.55, 5.112, 3.834], [5.783, 4.803, 0.623], [10.338, 9.762, 10.441], [6.289, 9.676, 5.104], [3.774, 7.672, 5.137], [7.309, 7.354, 2.668], [9.813, 1.006, 1.214], [7.529, 3.014, 8.471], [8.397, 4.959, 2.207], [2.404, 5.887, 6.658], [0.583, 11.138, 2.854], [3.646, 6.309, 2.343], [11.017, 5.436, 9.738], [7.461, 7.655, 8.764], [0.02, 4.074, 1.617], [0.987, 6.797, 3.641], [3.347, 8.3, 0.245], [0.375, 7.624, 6.969], [3.106, 3.984, 10.751], [10.98, 9.899, 5.722], [0.389, 3.881, 6.032], [3.233, 2.007, 2.062], [9.839, 5.55, 4.939], [3.102, 9.22, 2.847], [3.349, 10.979, 9.376], [10.173, 2.539, 7.793], [5.06, 2.094, 9.078], [8.838, 9.84, 7.838], [7.757, 5.179, 10.143], [8.216, 2.908, 0.101], [1.4, 8.628, 9.17], [8.353, 9.866, 1.331], [1.552, 6.253, 0.514], [8.837, 1.44, 5.9], [6.646, 6.42, 6.412], [5.278, 2.281, 4.313], [1.652, 3.881, 8.453], [8.98, 7.405, 0.079], [7.528, 3.653, 5.383], [5.633, 2.1, 0.507], [8.39, 8.062, 5.057], [4.168, 4.24, 6.181], [5.938, 7.523, 0.228], [8.604, 0.553, 9.973], [6.241, 10.38, 11.028], [1.006, 1.472, 5.524], [3.39, 0.179, 4.262], [3.473, 6.56, 8.946], [9.162, 5.066, 7.557], [3.822, 9.857, 6.664], [0.832, 8.804, 1.051], [9.922, 9.145, 3.221], [7.361, 2.374, 2.624]], "Y": [[3.678, 1.636, 10.842], [7.62, 5.892, 4.383], [2.723, 7.923, 7.316], [0.441, 4.608, 3.81], [4.073, 6.164, 0.004], [7.951, 0.757, 7.877], [0.288, 5.527, 7.451], [10.586, 7.861, 4.896], [7.166, 8.718, 6.83], [7.505, 0.766, 0.911], [8.021, 9.313, 10.156], [10.953, 9.649, 7.813], [3.163, 2.265, 4.958], [10.452, 0.417, 4.565], [9.409, 3.782, 9.479], [11.063, 7.476, 10.661], [5.212, 3.345, 2.374], [5.908, 3.238, 6.889]], "Zr": [[7.194, 1.607, 4.538], [10.626, 0.807, 10.34], [3.838, 5.675, 4.566], [7.723, 9.228, 3.422], [1.128, 4.355, 11.017], [2.527, 0.152, 2.431], [5.097, 9.268, 0.969], [4.358, 9.559, 4.575], [6.372, 3.429, 10.25], [4.596, 0.231, 7.81], [7.32, 5.832, 8.199], [2.209, 9.827, 10.587], [10.415, 10.119, 1.57], [9.277, 3.189, 1.946], [3.413, 4.777, 8.054], [1.055, 2.103, 7.38], [9.496, 3.472, 6.003], [7.492, 6.299, 0.874], [2.128, 7.556, 2.186]]}}, "structure_relaxed_by_dft": {"cubic_cell_side_angstrom": 11.14, "positions_angstrom": {"O": [[8.478, 11.11, 3.588], [5.716, 9.625, 2.821], [2.591, 4.19, 3.924], [3.661, 10.752, 0.85], [6.159, 1.351, 6.599], [0.502, 0.471, 8.548], [1.293, 0.338, 0.26], [3.102, 1.74, 7.147], [11.113, 2.74, 10.357], [10.064, 2.866, 3.88], [6.355, 10.525, 8.29], [5.47, 4.771, 8.673], [5.508, 5.036, 3.875], [5.772, 4.788, 0.638], [10.329, 9.768, 10.467], [6.44, 10.244, 5.051], [3.98, 7.697, 5.156], [7.289, 7.303, 2.618], [9.801, 1.002, 1.21], [7.47, 3.079, 8.418], [8.311, 4.876, 2.196], [2.48, 5.933, 6.622], [0.525, 11.011, 2.859], [3.659, 6.364, 2.382], [10.996, 5.448, 9.718], [7.242, 7.751, 8.625], [11.105, 4.053, 1.591], [1.059, 6.797, 3.731], [3.338, 8.273, 0.259], [0.406, 7.638, 6.942], [3.072, 3.949, 10.824], [10.855, 9.866, 5.654], [0.41, 3.908, 6.036], [3.233, 1.962, 2.167], [9.83, 5.552, 4.892], [3.062, 9.215, 2.932], [3.375, 10.962, 9.395], [10.084, 2.509, 7.731], [4.971, 2.112, 9.172], [8.815, 9.835, 7.816], [7.732, 5.179, 10.106], [8.178, 2.912, 0.094], [1.405, 8.646, 9.152], [8.273, 9.82, 1.281], [1.527, 6.243, 0.57], [8.778, 1.39, 5.823], [6.561, 5.951, 6.372], [5.296, 2.204, 4.344], [1.657, 3.89, 8.456], [8.945, 7.394, 11.12], [7.641, 3.634, 5.144], [5.622, 2.087, 0.543], [8.204, 8.053, 5.089], [4.065, 4.139, 6.153], [5.911, 7.475, 0.189], [8.607, 0.571, 9.956], [6.184, 10.347, 11.012], [1.018, 1.499, 5.53], [3.328, 0.158, 4.317], [3.401, 6.522, 8.979], [9.165, 5.11, 7.54], [4.078, 9.82, 6.71], [0.848, 8.826, 1.04], [9.864, 8.765, 3.047], [7.383, 2.173, 2.678]], "Y": [[3.629, 1.63, 10.921], [7.597, 5.839, 4.323], [2.797, 7.938, 7.349], [0.463, 4.605, 3.769], [4.034, 6.114, 0.048], [7.985, 0.904, 7.876], [0.314, 5.552, 7.445], [10.506, 7.807, 4.899], [7.046, 8.965, 6.822], [7.482, 0.77, 0.843], [7.97, 9.337, 10.074], [10.939, 9.657, 7.75], [3.162, 2.279, 4.956], [10.479, 0.504, 4.56], [9.37, 3.784, 9.437], [11.056, 7.483, 10.633], [5.326, 3.282, 2.429], [6.049, 3.528, 6.571]], "Zr": [[7.099, 1.208, 4.589], [10.633, 0.8, 10.374], [3.795, 5.696, 4.555], [7.748, 9.176, 3.369], [1.094, 4.349, 11.007], [2.474, 0.118, 2.45], [5.093, 9.194, 0.975], [4.398, 9.622, 4.585], [6.311, 3.432, 10.215], [4.627, 0.403, 7.874], [7.305, 5.875, 8.207], [2.227, 9.825, 10.585], [10.318, 10.037, 1.594], [9.227, 3.11, 1.975], [3.438, 4.744, 8.035], [1.044, 2.125, 7.397], [9.499, 3.474, 5.914], [7.472, 6.27, 0.843], [2.1, 7.57, 2.212]]}}, "run_times": ["melt and quench on the learned potential PET-MAD-S 1.6 (with VASP's single points, to correct its pressure), 6 runs (97 to 102 atoms): 6,747 to 11,635 s each on 4 vCPUs (AMD EPYC).", "r²SCAN+rVV10 relaxation in VASP, 5 runs (102 atoms): 287 to 593 s each on 16 vCPUs (AMD EPYC, Intel Xeon).", "r²SCAN response to a field in VASP, 3 runs (102 atoms): 1,198 to 3,186 s each on 16 vCPUs (AMD EPYC, Intel Xeon).", "r²SCAN+rVV10 force constants in VASP, 3 runs (102 atoms): 545 to 573 s each on 16 vCPUs (AMD EPYC, Intel Xeon).", "r²SCAN+rVV10 elastic constants in VASP, 5 runs (102 atoms): 732 to 1,770 s each on 16 vCPUs (AMD EPYC, Intel Xeon).", "HSE06 levels in VASP, 3 runs (102 atoms): 425 to 452 s each on 16 vCPUs (AMD EPYC).", "r²SCAN optical spectrum in VASP, 3 runs (102 atoms): 1,062 to 1,167 s each on 16 vCPUs (AMD EPYC)."]}